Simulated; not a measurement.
{"fragment": "CCOH", "formula": "C2HO", "face": "Ir(100)", "about": "Part of a network of reactions for the thermal atomic layer deposition of Ir on itself. The slab was cut from the crystal at rev-vdW-DF2's lattice (a = 3.859 Å), and is 7.7 Å thick, with its lowest 60% of atoms held. In rev-vdW-DF2 its surface energy is 22% above that of the lowest face that was tried, (111). In rev-vdW-DF2's tests of this slab with Cl, CO and an adatom, a finer k-mesh than the energies' moved an energy of adsorption by up to 0.009 eV (0.5%), a wider cell (where the site was the same) by 0.02 eV (0.9%), and more held layers by 0.06 eV (3.3%), where the percentages are of those energies' mean size. This face is as it was cut. A real clean Ir(100) takes on a denser, nearly hexagonal top layer, which many adsorbates undo, and which wasn't calculated.", "method": "Plane-wave PAW DFT. rev-vdW-DF2 made the structures and vibrations, from starts that learned potentials proposed, and r²SCAN+rVV10, optB88-vdW and RPBE are single points on those structures. optB88-vdW is close kin to rev-vdW-DF2, so their agreement shows little, and RPBE has no dispersion, so it binds large fragments too weakly. A star marks what is adsorbed. Each fragment is alone in its cell on a clean face, where a film that grows is crowded and rough. Energies are electronic, with no zero-point energy unless they say so. The slab is Ir80, with its lowest 48 atoms held, in a cell of 1.19 nm² by 25 Å, with a dipole correction. Its k-mesh is 2×2 shifted for structures and 3×3 shifted for energies, which are extrapolated from a Gaussian smearing of 0.2 eV. Each energy had a search for lower electronic states. rev-vdW-DF2's also tested for a magnet, and the other methods have spin only where it found one. Free molecules and solids were relaxed in rev-vdW-DF2 too, in cells and meshes of their own, and each method has one cutoff for them and the slab. Atoms count as bonded within 1.22 times the sum of their covalent radii plus 0.1 Å, and hollows of different stacking aren't told apart. Wavenumbers are with the slab held still, so by the reduced mass the stretch of a bond to one of its atoms is too low, by up to about half where that atom is much the lighter.", "search": "The learned potential PET-MAD relaxed 112 starts, which were made by docking it at random sites. It then tried 64 changes to the lowest. Another learned potential relaxed 144 more starts. DFT relaxed 3 of the proposed structures.", "known_errors": ["Against 9 binding energies of H, O and small molecules on Ru, Rh and Ir, derived from measurements, the mean absolute error was 0.33 eV (29% of the mean size) in rev-vdW-DF2, 0.49 (43%) in r²SCAN+rVV10, 0.33 (29%) in optB88-vdW and 0.29 (25%) in RPBE. In rev-vdW-DF2, all of them were too strong. RPBE's error is mostly that of NH₃ and two alkanes, which it binds too weakly or not at all. In rev-vdW-DF2, 7 differences between them of over 0.2 eV (0.61 on average) were 25% off, and 100% had the right sign. So rev-vdW-DF2 missed our pass mark (0.2 eV and 25%, with differences under 50% off and 85% right in sign). Trends between faces are barely tested. No measured case had a halogen, a precursor or a large ligand, or was on Mo or a compound.", "A random 75 early fragments were searched again, about three times as hard and from another seed. In rev-vdW-DF2 that found a state over 0.1 eV lower (3% of a mean formation energy) in 6 of them, by at most 0.8 eV. The larger ones among them had had about 50 to 65 starts on PET-MAD, where later ones have 112."], "formation_energy_eV": {"reaction": "2 CH4(g) + H2O(g) → CCOH* + 4.5 H2(g)", "rev-vdW-DF2": 2.16, "r²SCAN+rVV10": 2.34, "optB88-vdW": 2.24, "RPBE": 3.07, "range": "0.91 eV, 37% of their mean size (0.18 eV without RPBE)", "signs": "agree"}, "in_rev-vdW-DF2": {"bonded": "C to 2 Ir (×2)", "bonds_to_the_slab_Å": {"C1–Ir(s)": [1.98, 1.98], "C2–Ir(s)": [2.12, 2.12]}, "own_bonds_Å": {"C1–C2": 1.43, "C2–O3": 1.34, "O3–H4": 0.98}, "bader_charge_e": -0.35, "bader_charges_e": {"C1": -0.29, "C2": 0.41, "O3": -1.05, "H4": 0.58}, "work_function_eV": {"clean": 5.81, "with_it": 5.62}, "d_band_centre_of_the_bonded_atoms_when_clean_eV": -2.02, "largest_move_of_a_slab_atom_Å": 0.1, "wavenumbers_cm-1": "128 155 242 259 388 408 503 649 977 1204 1378 3570", "poses_and_their_eV_above_it_on_the_structures_mesh": [["C to 2 Ir (×2)", 0.0], ["C to 2 Ir (×2)", 0.15], ["C to 2 Ir; C to 1 Ir", 0.86]], "structure_Å": "C1 0.00 0.00 1.21; C2 0.00 -1.38 1.59; O3 0.00 -1.82 2.86; H4 -0.01 -2.80 2.84; Ir(s) -1.38 0.89 0.10; Ir(s) 1.38 0.89 0.10; Ir(s) -1.36 -1.90 0.06; Ir(s) 1.36 -1.90 0.06"}, "run_times": ["a search for a fragment's poses with the learned potential PET-MAD (84 atoms): 552 s on 16 vCPUs (AMD EPYC).", "relaxations with a learned potential, and not DFT (84 atoms): 15 s on one shared H100.", "rev-vdW-DF2 relaxation of a slab, 4 runs (80 to 84 atoms): 58 to 324 s each on 16 vCPUs (AMD EPYC, Intel Xeon).", "rev-vdW-DF2 single point on a slab, with a search for lower electronic states, 3 runs (80 to 84 atoms): 29 to 1,594 s each on 16 vCPUs (AMD EPYC, Intel Xeon).", "r²SCAN+rVV10 single point on a slab, with a search for lower electronic states, 2 runs (80 to 84 atoms): 193 to 430 s each on 16 vCPUs (AMD EPYC, Intel Xeon).", "optB88-vdW single point on a slab, with a search for lower electronic states, 2 runs (80 to 84 atoms): 49 to 233 s each on 16 vCPUs (AMD EPYC, Intel Xeon).", "RPBE single point on a slab, with a search for lower electronic states, 2 runs (80 to 84 atoms): 56 to 120 s each on 16 vCPUs (AMD EPYC, Intel Xeon).", "rev-vdW-DF2 force constants of an adsorbate by finite differences in the DFT code (84 atoms): 477 s on 16 vCPUs (AMD EPYC)."]}